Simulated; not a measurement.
{"formula": "KCuTiS3", "space_group": "P2_1/m", "property": "spin–orbit splittings at the band edges", "method": {"name": "r²SCAN with spin–orbit coupling", "program": "dft", "known_error": "In our tests on 11 semiconductors with no atom heavier than tellurium, r²SCAN's split-off energies were typically 5% under the measured ones (in Carrier and Wei, arXiv:cond-mat/0403409), while its gaps are usually too narrow, and its spin splittings have had only one test against measurement (Sakano et al., arXiv:1205.3005)."}, "notes": ["The bands, and so the gap, were made self-consistent with spin–orbit coupling, with no atom moved.", "The crystal has an inversion, which with time reversal keeps every level twofold, so no band's spins are split.", "Coordinates of k are in the reciprocal axes of the conventional cell.", "The remaining notes are on the crystal's structure and ground state.", "r²SCAN puts Cu's and Ag's filled d levels too high, so such a compound's gap is typically 0.6 to 1.1 eV too narrow, and can close."], "values": {"r²SCAN_gap_without_the_coupling_eV": 0.28, "r²SCAN_gap_with_the_coupling_eV": 0.28, "valence_top_at": "Γ", "conduction_bottom_at": "zone-boundary point k = (0, 0, 0.5)", "valence_spin_splitting_meV": 0, "valence_spin_splitting_coefficient_α_eV_Å": 0, "conduction_spin_splitting_meV": 0, "conduction_spin_splitting_coefficient_α_eV_Å": 0}, "structure": {"cell": {"a": 8.223, "b": 3.621, "c": 9.027, "beta": 112.39}, "sites": [["K", "2e", 0.2298, 0.25, 0.2571], ["Cu", "2e", 0.0823, 0.25, 0.6044], ["Ti", "2e", 0.686, 0.25, 0.1618], ["S", "2e", 0.1231, 0.25, 0.8649], ["S", "2e", 0.5291, 0.25, 0.8608], ["S", "2e", 0.7714, 0.25, 0.4451]], "relaxed_in": "r²SCAN", "starting_structure": "a calculated one from the Alexandria database"}, "ground_state": {"method": "r²SCAN", "program": "dft", "energy_above_hull_meV_per_atom": 0, "magnetic_order": "none"}, "notes_on_the_results": {"notes": ["Without the coupling, neither edge is a threefold level that lies clear of the other bands, so no split-off energy is given."]}, "run_times": {"this_property": ["r²SCAN+SOC single point with band energies (12 atoms, 60 k-points, with a search for the band edges over many further k-points): 12 s on 16 vCPUs (Intel Xeon)."]}}